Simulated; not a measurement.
{"formula": "Rb2OsO3", "space_group": "P6_3/m", "property": "orbital make-up of the electronic states", "method": {"name": "r²SCAN+rVV10, with Löwdin's projections of the states", "program": "our DFT code", "known_error": "In our tests on 61 crystals, our DFT code and VASP agreed within 0.05 eV on a centre and 1 point on a share nine times in ten, but another choice of orbitals often changes a share by 10 to 60% of itself, and typically moves a centre by 0.1 eV, or by 0.3 for an early metal's d and 0.7 for a metal's p."}, "notes": ["Our DFT code projects the states on free atoms' orbitals, made orthogonal by Löwdin's method, and our own script averages over energy, so counts and shares are approximate.", "A shell's centre is the mean energy of the middle 80% of its filled states, over all its element's atoms, and its marks are the means around their 10% and 90% points. Its count includes its share of the bonds, so a formally empty shell has one too.", "What a shell has below the lowest energy that is counted, as in the 2s bands of N, O and F, is left out, so its count can be short.", "Energies are from the valence-band top, and states are counted down to −12 eV, or −17 for Rb 4p. A shell may have gaps between its marks, so its centre is a mean and needn't be a level. Weight in a distant band can pull a mark far out, and the centre too.", "The shares of the highest filled and the lowest empty state are means over any states that are degenerate with them. Those within 0.3 eV can differ, since a flatter band nearby can outweigh that state.", "The rest of the states lies in shells that aren't named, such as most elements' outer s, or in no orbital, as between the atoms. Most metals' empty p shells aren't projected on, so their neighbours' counts and shares take in part of that weight.", "These states are calculated without spin–orbit coupling, which would split Os 5d and Rb 4p.", "The remaining notes are on the crystal's structure and ground state.", "Without a U, the gap in r²SCAN+rVV10 of a compound with moments on an open d shell can be several times too narrow.", "With spin–orbit coupling a gap in r²SCAN+rVV10 is usually too narrow, so it needn't be nearer the real one than the gap without.", "The magnetic orders were compared without spin–orbit coupling, which is strong on Os, and can change which is lowest.", "r²SCAN+rVV10 can choose the wrong magnetic order, or give one to a crystal that really has none."], "values": {"filled_shells": {"Rb 4p": {"electrons_per_atom": 6.0, "centre_eV": -10.97, "lower_mark_eV": -11.3, "upper_mark_eV": -10.5}, "Os 5d": {"electrons_per_atom": 5.7, "centre_eV": -3.75, "lower_mark_eV": -6.4, "upper_mark_eV": 0.0}, "O 2p": {"electrons_per_atom": 4.9, "centre_eV": -4.27, "lower_mark_eV": -6.3, "upper_mark_eV": -2.4}}, "shares_within_0.3_eV_of_the_valence_band_top_percent": {"Os 5d": 55, "O 2p": 43, "the rest": 2}, "shares_within_0.3_eV_of_the_conduction_band_bottom_percent": {"Os 5d": 63, "O 2p": 34, "the rest": 4}, "shares_of_the_highest_filled_state_percent": {"Os 5d": 55, "O 2p": 43, "the rest": 2}, "shares_of_the_lowest_empty_state_percent": {"Os 5d": 62, "O 2p": 34, "the rest": 4}}, "structure": {"cell": {"a": 6.592, "c": 7.493}, "sites": [["Rb", "2b", 0, 0, 0], ["Rb", "2c", "1/3", "2/3", 0.25], ["Os", "2d", "2/3", "1/3", 0.25], ["O", "6h", 0.365, 0.1144, 0.25]], "relaxed_in": "r²SCAN+rVV10", "starting_structure": "a calculated one, made by putting other elements into a structure from the Materials Project or the Crystallography Open Database and relaxing it with the learned potential PET-OMat"}, "ground_state": {"method": "r²SCAN+rVV10", "program": "our DFT code", "energy_above_hull_meV_per_atom": 64, "magnetic_order": "antiferromagnetic"}, "notes_on_the_results": {"notes": ["The highest energy at which Rb 4p holds most of the states is −10.32 eV, and the next band begins 3.70 eV above that."]}, "run_times": {"this_property": ["Our DFT code, r²SCAN+rVV10 single point with density of states (12 atoms, 100 k-points, 800-point k-mesh for the density of states, spin-polarised): 55 s on 16 vCPUs (Intel Xeon)."]}}